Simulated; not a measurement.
{"formula": "La2NiAg3", "space_group": "Pmm2", "property": "plasma frequency and Fermi velocity", "method": {"name": "r²SCAN", "program": "The DFT code and BoltzTraP2 26.3.1", "known_error": "In our tests on 28 metals, its plasma frequencies missed the measured ones by 13% in the median and were mostly too high, most of all in the magnets Fe and FeSn, at 1.7 and 2.6 times the measured."}, "notes": ["BoltzTraP2 interpolated the bands from 612 irreducible k-points. The sums over the Fermi surface are at 300 K, without spin–orbit coupling. The plasma frequency is Drude's, unscreened. All electrons are taken to have one mean free path λ, which isn't calculated. Correlations that make electrons heavier are left out."], "structure": {"cell": {"a": 3.814, "b": 4.745, "c": 7.82}, "sites": [["La", "1a", 0, 0, 0], ["La", "1b", 0, 0.5, 0.4546], ["Ni", "1c", 0.5, 0, 0.2849], ["Ag", "1c", 0.5, 0, 0.6211], ["Ag", "1d", 0.5, 0.5, 0.1457], ["Ag", "1d", 0.5, 0.5, 0.7987]], "relaxed_in": "r²SCAN", "starting_structure": "a calculated one from the Alexandria database"}, "values": {"plasma_frequency_eV": 3.99, "rms_fermi_velocity_1e5_m_per_s": 4.4, "resistivity_times_mean_free_path_1e-16_ohm_m2": 14.5, "lowest_plasma_frequency_eV": 3.6, "highest_plasma_frequency_eV": 4.31, "resistivity_times_mean_free_path_along_best_axis_1e-16_ohm_m2": 12.1, "resistivity_times_mean_free_path_along_worst_axis_1e-16_ohm_m2": 18.5}, "ground_state": {"method": "r²SCAN", "program": "dft", "energy_above_hull_meV_per_atom": 58, "magnetic_order": "none"}, "notes_on_the_results": {"notes": ["The plasma frequency is 4.31 eV along b, 4.02 along c and 3.60 along a, with a root mean square of 3.99. On their own k-mesh, these sums have 0.74 states per eV and atom at the Fermi level.", "The resistivity times λ is 12.1 × 10⁻¹⁶ Ω m² along b, 14.3 along c and 18.5 along a, with a harmonic mean of 14.5."]}, "run_times": {"this_property": ["r²SCAN single point with band energies (6 atoms, 320 k-points, bands at 100 k-points): 26 s on 4 vCPUs (AMD EPYC).", "r²SCAN single point with band energies, 4 runs (6 atoms, 320 k-points): from 9 s (bands at 258 k-points) to 20 s (bands at 612 k-points) on 16 vCPUs (AMD EPYC), summing to 63 s.", "BoltzTraP2, band interpolation and Boltzmann transport, 3 runs (6 atoms, 5 bands): from 5 s (100 irreducible k-points) to 9 s (612 irreducible k-points) on 4 vCPUs (AMD EPYC), summing to 20 s.", "Together these used 20 vCPU-minutes."]}}